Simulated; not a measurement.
{"film": "amorphous ZrSiO₄", "gas": "H₂O", "bond": "Si–O", "reaction": "Si–O + H₂O → Si–OH + H–O", "method": "Plane-wave PAW DFT in VASP 6.6.1, at Γ, in fixed periodic cells with one molecule and no spin. The learned potential PET-MAD, with D3(BJ), proposed paths from each bond's roomiest sides, chose the bonds that DFT repeats, and chose the optimiser's steps. r²SCAN+rVV10 converged every minimum and saddle on its own forces at 400 eV, and relaxed down both sides of each saddle. Vibrations, and the energies that an outcome or a doubt quotes, are also at those settings. The other energies are single points at those structures, at 600 eV and with harder PAW datasets for most non-metals, in r²SCAN+rVV10, r²SCAN, rev-vdW-DF2 and PBE0-D3(BJ), of which the last three may prefer other structures. The top and the products were also tried as a triplet and with opposed spins, in r²SCAN+rVV10.", "cells": "The film is modelled by 6 periodic cells, with no surface, which were chosen from 8 for a low energy, a wide gap and few dangling bonds. First the learned potential PET-MAD-S 1.6 quenched them from the melt at a median of about 70 K/ps, with springs to keep hot anions from pairing. r²SCAN, in an earlier build of our DFT code, then aged each by keeping whichever of over 100 local disturbances lowered it, and r²SCAN+rVV10 relaxed it to zero stress. This record uses 3 of them, with their atoms relaxed again in VASP.", "atoms_in_a_cell": {"O": 72, "Si": 18, "Zr": 18}, "check_against_measurements": "These reactions missed our check against the literature, which is thin, and covers only H₂O and H₂ at Si–O, Ge–O, Si–Si and Si–N. With zero-point energies, r²SCAN+rVV10's lowest energies of reaction were 0.5 to 1.6 eV under four measured enthalpies, in silica, a sodium silicate and amorphous silicon, with one sign right. That mean error of 1.1 eV, or 530% of their size, misses both our first mark of 35% and the looser 0.3 eV that replaced it. Looking afterwards, we found each measured value between our lowest and typical ones, so these quickly made cells' most strained bonds are probably weaker than those that such measurements see. Only two of three measured orders were right, as H₂ came out harder to free from silicon than from its nitride. Two barriers met their mark of 25% on average, which says little: H₂'s release from silicon was 36% too high, and SiO₂'s typical barrier for H₂O matched a value that a model only extrapolates from the growth of cracks.", "known_errors": "In 14 such reactions of small molecules, all four functionals put the top too low against CCSD(T), by 0.16 to 0.23 eV on average (12 to 18%). So their agreement doesn't bound the error, and a rate may be 10³ to 10⁴ times too high at 25 °C, though tunnelling would raise the true one. Their energies of reaction were 0.03 to 0.05 eV off (4 to 8%). At 26 bonds in films, none of them a sulphide or selenide, our second DFT code agreed in r²SCAN+rVV10 to about 0.01 eV (1 to 2%). So did a 2×2×2 mesh, but for In₂O₃ and silicon's Si–Si, where it was 0.05 to 0.08 eV higher (3 to 13%). The search can miss the molecule's lowest pose near a bond, which leaves a barrier too low. The rest is by the learned potential. In a cell twice as wide, tops moved by 0.05 eV on average (3%) and products by 0.08 eV (13%), mostly down. The choice of random bonds leaves a typical value unsure by about 0.2 eV (11% of a top, and 27% of an energy of reaction), and a lowest value depends on these cells' few most strained bonds. The search is less sure in a film with a metal. In three of six such cases, twice the effort found a top or products 0.3 to 0.4 eV lower (about half the lowest values' mean size). It moved medians by up to 0.4 eV (45% of their mean size) for H₂O, and by up to 1.9 eV (160%) for HBr in Al₂O₃, so a large molecule's typical values in a dense film mean little.", "definitions": "The molecule H–Y splits across one of the film's bonds M–X, to give M–Y and X–H. Here M is Si, X is O, and Y is the molecule's O. In a silicate X may have no second Si, so that the reaction there cuts no bridge between two Si. Energies over the free gas include the strain of making room in a cell of fixed volume, which a surface would spare, and which can outweigh the bonds' own energies in a dense film or for a large molecule. The molecule reacts alone, inside the film. A second molecule, a surface, a charge or a radical can lower the barrier greatly. Other reactions, as where H goes to an atom that isn't bonded to M, weren't searched, and may be easier or end lower. These products too may lie lower once they have moved further apart. The top is the path's highest saddle, and the barrier counts from the lowest minimum found before it, which is usually the intact molecule near the bond or bound to M. Its way through the film to that minimum isn't included, and may be the slower step. The potential also proposed other forms of the molecule and of the products near the path's two ends, and the ways between those and the path weren't followed. The energy of reaction is that of the products' lowest form found. Where the film relaxed lower once the gas was taken away, energies count from that. Rates are for one bond, by harmonic transition-state theory, with no tunnelling or back reaction. Only the molecule, M, X and X's own H vibrate, none more softly than 60 cm⁻¹. A prefactor goes with the barrier as given, and so holds the zero-point term. The rate at 1 bar is the rate once there times the chance that a molecule is there, in equilibrium with an ideal gas, and free energies have each gas at 1 bar. The film needn't last at these temperatures.", "search": "The cells have 216 such bonds. The potential searched 24 at random, and 24 more whose tops or products were their cell's lowest in a quicker look at the rest. At the random ones it found a saddle at 19, products that didn't last at 2, other bonds reacting too or instead at 1, the molecule splitting at another bond first at 1 and no path at 1. Those counts aren't DFT's.", "summary_eV": {"the lowest top over the free gas": {"r²SCAN+rVV10": -0.07, "r²SCAN": 0.18, "rev-vdW-DF2": 0.08, "PBE0-D3(BJ)": 0.03}, "the barrier at the bond with the lowest top": {"r²SCAN+rVV10": 0.72, "r²SCAN": 0.71, "rev-vdW-DF2": 0.8, "PBE0-D3(BJ)": 0.68}, "the lowest energy of reaction": {"r²SCAN+rVV10": -0.95, "r²SCAN": -0.69, "rev-vdW-DF2": -0.82, "PBE0-D3(BJ)": -0.82, "note": "M and X stay bonded."}, "a typical top over the free gas": {"r²SCAN+rVV10": 1.09, "r²SCAN": 1.35, "rev-vdW-DF2": 1.21, "PBE0-D3(BJ)": 1.22, "note": "It's over 3 bonds. M and X stay bonded at 2 of them. A doubt at one of them: The path's stretches weren't all joined by saddles' own descents, so it may have a further hump."}, "a typical barrier": {"r²SCAN+rVV10": 2.21, "r²SCAN": 2.23, "rev-vdW-DF2": 2.11, "PBE0-D3(BJ)": 2.27, "note": "It's over 3 bonds. M and X stay bonded at 2 of them. A doubt at one of them: The path's stretches weren't all joined by saddles' own descents, so it may have a further hump."}, "a typical energy of reaction": {"r²SCAN+rVV10": 0.15, "r²SCAN": 0.43, "rev-vdW-DF2": 0.27, "PBE0-D3(BJ)": 0.3, "note": "It's over 3 bonds. M and X stay bonded at 2 of them."}}, "methods_agree_on": {"the sign of the lowest energy of reaction": true, "the sign of a typical energy of reaction": true, "the order of the bonds' tops": true, "the order of their energies of reaction": true}, "bonds": [{"cell": 1, "atoms_M_and_X": [78, 18], "chosen_for": "low products", "outcome": "The path has one saddle. The molecule rests on another atom than M, and the barrier includes its move from there, where it may split more easily. M and X stay bonded in the products.", "over_the_free_gas_and_the_bare_film_eV": {"before the top": {"r²SCAN+rVV10": -0.77, "r²SCAN": -0.52, "rev-vdW-DF2": -0.53, "PBE0-D3(BJ)": -0.72}, "top": {"r²SCAN+rVV10": 0.16, "r²SCAN": 0.42, "rev-vdW-DF2": 0.36, "PBE0-D3(BJ)": 0.3}, "products": {"r²SCAN+rVV10": -0.95, "r²SCAN": -0.69, "rev-vdW-DF2": -0.82, "PBE0-D3(BJ)": -0.82}}, "barrier_eV": {"r²SCAN+rVV10": 0.93, "r²SCAN": 0.95, "rev-vdW-DF2": 0.89, "PBE0-D3(BJ)": 1.02}, "r²SCAN+rVV10": {"zero-point_energies_to_add_eV": {"before the top": 0.13, "top": 0.07, "products": 0.11}, "top's_imaginary_wavenumber_with_the_rest_of_the_film_held_per_cm": 403, "bare_film": {"M's_neighbours_Å": "O 1.61, O 1.62, O 1.65, O 1.67", "X's_neighbours_Å": "Si 1.62, Zr 2.16, Zr 2.56", "angles_at_X_from_M_degrees": [90, 171], "distances_Å": {"M–X": 1.62}, "Bader_charges": {"M": 3.22, "X": -1.53}, "gap_at_Γ_eV": {"r²SCAN+rVV10": 4.34, "PBE0-D3(BJ)": 6.26}}, "before the top": {"distances_Å": {"M–X": 1.62, "M–Y": 2.57, "Y–H": 0.98, "X–H": 3.01}, "Bader_charges": {"M": 3.23, "X": -1.48, "Y": -1.33, "H": 0.67}, "Y's_neighbours_Å": "H 0.98, H 0.98, Zr 2.40", "other_bonds_changed": {"made": {"Zr–O(Y)": 1}, "parted": {"O(X)–Zr": 1}}, "gap_at_Γ_eV": {"r²SCAN+rVV10": 4.35, "PBE0-D3(BJ)": 6.28}}, "top": {"distances_Å": {"M–X": 1.66, "M–Y": 2.96, "Y–H": 1.58, "X–H": 1.01}, "Bader_charges": {"M": 3.22, "X": -1.47, "Y": -1.36, "H": 0.64}, "other_bonds_changed": {"made": {"Zr–O(Y)": 2}, "parted": {"O(X)–Zr": 1}}, "gap_at_Γ_eV": {"r²SCAN+rVV10": 4.31, "PBE0-D3(BJ)": 6.24}}, "products": {"distances_Å": {"M–X": 1.72, "M–Y": 1.86, "Y–H": 3.22, "X–H": 1.0}, "Bader_charges": {"M": 3.24, "X": -1.47, "Y": -1.43, "H": 0.68}, "Y's_neighbours_Å": "H 0.97, Si 1.86, Zr 2.37, Zr 2.56", "other_bonds_changed": {"made": {"Zr–O(Y)": 2}, "parted": {"O(X)–Zr": 1}}, "gap_at_Γ_eV": {"r²SCAN+rVV10": 4.3, "PBE0-D3(BJ)": 6.21}}, "atoms_about_M_at_the_top_Å": "Si(M) 0.00 0.00 0.00; O -1.52 -0.47 0.11; O 0.89 -1.10 -0.78; O 0.40 1.24 -1.00; O(X) 0.55 0.27 1.55; H(H) -0.13 0.99 1.75; Zr 2.19 0.27 -1.97; O(Y) -0.12 2.56 1.49; Zr 1.35 2.93 -0.10; O 0.84 -2.63 1.73; H -1.01 2.90 1.64; O -0.37 3.71 -1.18; Zr 1.35 1.85 3.26; O 2.28 3.11 1.82; O -0.43 1.40 4.01; O -2.41 3.24 2.88; O 1.02 5.10 0.49; O -1.98 4.79 0.87; O 0.62 3.92 3.88", "rates": {"25 °C": {"log10_prefactor_per_s": 13.6, "log10_rate_once_there_per_s": -2.2, "log10_rate_at_1_bar_per_s": -2.2, "its_range_over_the_methods": [-3.7, -2.2], "free_energy_of_reaction_eV": -0.39}, "400 °C": {"log10_prefactor_per_s": 13.3, "log10_rate_once_there_per_s": 6.3, "log10_rate_at_1_bar_per_s": 3.0, "its_range_over_the_methods": [1.1, 3.0], "free_energy_of_reaction_eV": 0.26}, "900 °C": {"log10_prefactor_per_s": 13.2, "log10_rate_once_there_per_s": 9.1, "log10_rate_at_1_bar_per_s": 3.9, "its_range_over_the_methods": [2.7, 3.9], "free_energy_of_reaction_eV": 1.07}}}, "doubts": ["Some of these results are doubtful; see the notes after them."], "notes_on_the_results": {"doubts": ["The path's stretches weren't all joined by saddles' own descents, so it may have a further hump."]}}, {"cell": 1, "atoms_M_and_X": [78, 61], "chosen_for": "a low top", "outcome": "The path has one saddle. The barrier counts from another minimum of the molecule's, which lies 0.09 eV under the path's start. The molecule rests on another atom than M, and the barrier includes its move from there, where it may split more easily. With the rest of the film held, the reacting atoms have no unstable vibration at the top, so their softest stands in for it, and any rate is rougher.", "over_the_free_gas_and_the_bare_film_eV": {"before the top": {"r²SCAN+rVV10": -0.79, "r²SCAN": -0.53, "rev-vdW-DF2": -0.72, "PBE0-D3(BJ)": -0.66}, "top": {"r²SCAN+rVV10": -0.07, "r²SCAN": 0.18, "rev-vdW-DF2": 0.08, "PBE0-D3(BJ)": 0.03}, "products": {"r²SCAN+rVV10": -0.63, "r²SCAN": -0.38, "rev-vdW-DF2": -0.41, "PBE0-D3(BJ)": -0.56}}, "barrier_eV": {"r²SCAN+rVV10": 0.72, "r²SCAN": 0.71, "rev-vdW-DF2": 0.8, "PBE0-D3(BJ)": 0.68}, "r²SCAN+rVV10": {"zero-point_energies_to_add_eV": {"before the top": 0.13, "top": 0.08, "products": 0.11}, "bare_film": {"M's_neighbours_Å": "O 1.61, O 1.62, O 1.65, O 1.67", "X's_neighbours_Å": "Si 1.67, Zr 2.15, Zr 2.21", "angles_at_X_from_M_degrees": [98, 105], "distances_Å": {"M–X": 1.67}, "Bader_charges": {"M": 3.22, "X": -1.48}, "gap_at_Γ_eV": {"r²SCAN+rVV10": 4.34, "PBE0-D3(BJ)": 6.26}}, "before the top": {"distances_Å": {"M–X": 1.67, "M–Y": 3.36, "Y–H": 0.99, "X–H": 2.87}, "Bader_charges": {"M": 3.22, "X": -1.48, "Y": -1.35, "H": 0.67}, "Y's_neighbours_Å": "H 0.98, H 0.99, Si 1.97", "other_bonds_changed": {"made": {"O–Zr": 1, "Si–O(Y)": 1}}, "gap_at_Γ_eV": {"r²SCAN+rVV10": 4.2, "PBE0-D3(BJ)": 6.1}}, "top": {"distances_Å": {"M–X": 2.63, "M–Y": 1.76, "Y–H": 1.0, "X–H": 1.72}, "Bader_charges": {"M": 3.22, "X": -1.26, "Y": -1.44, "H": 0.7}, "gap_at_Γ_eV": {"r²SCAN+rVV10": 4.18, "PBE0-D3(BJ)": 6.09}}, "products": {"distances_Å": {"M–X": 2.83, "M–Y": 1.65, "Y–H": 1.73, "X–H": 0.98}, "Bader_charges": {"M": 3.22, "X": -1.33, "Y": -1.48, "H": 0.67}, "Y's_neighbours_Å": "H 0.97, Si 1.65", "gap_at_Γ_eV": {"r²SCAN+rVV10": 4.28, "PBE0-D3(BJ)": 6.2}}, "atoms_about_M_at_the_top_Å": "Si(M) 0.00 0.00 0.00; O -1.16 -0.94 0.56; O 0.90 0.92 0.96; O 0.82 -0.89 -1.10; O(Y) -1.10 1.14 -0.76; H(H) -0.60 1.59 -1.50; H -2.08 0.99 -0.92; O(X) 1.09 1.52 -1.84; Zr 2.54 0.23 -2.18; Zr 1.84 2.78 -0.45; O 3.35 1.22 -0.57; O -1.91 0.41 -3.33; O 0.00 3.63 -1.34; O -3.74 0.50 -1.41; Si -0.53 3.96 -2.84; O 2.95 0.93 -3.97; O -1.74 3.17 -3.58", "rates": {"25 °C": {"log10_prefactor_per_s": 13.6, "log10_rate_once_there_per_s": 1.4, "log10_rate_at_1_bar_per_s": 1.4, "its_range_over_the_methods": [0.0, 2.0], "free_energy_of_reaction_eV": -0.06}, "400 °C": {"log10_prefactor_per_s": 13.2, "log10_rate_once_there_per_s": 7.8, "log10_rate_at_1_bar_per_s": 4.5, "its_range_over_the_methods": [2.6, 4.5], "free_energy_of_reaction_eV": 0.56}, "900 °C": {"log10_prefactor_per_s": 13.1, "log10_rate_once_there_per_s": 10.0, "log10_rate_at_1_bar_per_s": 4.6, "its_range_over_the_methods": [3.5, 4.6], "free_energy_of_reaction_eV": 1.35}}}}, {"cell": 1, "atoms_M_and_X": [87, 43], "chosen_for": "being typical", "outcome": "The path has one saddle. The molecule rests on another atom than M, and the barrier includes its move from there, where it may split more easily. M and X stay bonded in the products.", "over_the_free_gas_and_the_bare_film_eV": {"before the top": {"r²SCAN+rVV10": -1.15, "r²SCAN": -0.91, "rev-vdW-DF2": -0.88, "PBE0-D3(BJ)": -1.12}, "top": {"r²SCAN+rVV10": 1.14, "r²SCAN": 1.42, "rev-vdW-DF2": 1.22, "PBE0-D3(BJ)": 1.34}, "products": {"r²SCAN+rVV10": 0.03, "r²SCAN": 0.32, "rev-vdW-DF2": 0.16, "PBE0-D3(BJ)": 0.22}}, "barrier_eV": {"r²SCAN+rVV10": 2.29, "r²SCAN": 2.33, "rev-vdW-DF2": 2.1, "PBE0-D3(BJ)": 2.47}, "r²SCAN+rVV10": {"zero-point_energies_to_add_eV": {"before the top": 0.14, "top": -0.01, "products": 0.13}, "top's_imaginary_wavenumber_with_the_rest_of_the_film_held_per_cm": 1123, "bare_film": {"M's_neighbours_Å": "O 1.59, O 1.61, O 1.65, O 1.67", "X's_neighbours_Å": "Si 1.67, Zr 2.20, Zr 2.25", "angles_at_X_from_M_degrees": [126, 129], "distances_Å": {"M–X": 1.67}, "Bader_charges": {"M": 3.23, "X": -1.52}, "gap_at_Γ_eV": {"r²SCAN+rVV10": 4.34, "PBE0-D3(BJ)": 6.26}}, "before the top": {"distances_Å": {"M–X": 1.63, "M–Y": 3.22, "Y–H": 1.0, "X–H": 4.15}, "Bader_charges": {"M": 3.22, "X": -1.52, "Y": -1.34, "H": 0.67}, "Y's_neighbours_Å": "H 1.00, H 1.00, Zr 2.22", "other_bonds_changed": {"made": {"O–Zr": 1, "Zr–O(Y)": 1}, "parted": {"O–Zr": 2}}, "gap_at_Γ_eV": {"r²SCAN+rVV10": 4.45, "PBE0-D3(BJ)": 6.37}}, "top": {"distances_Å": {"M–X": 1.73, "M–Y": 2.0, "Y–H": 1.27, "X–H": 1.22}, "Bader_charges": {"M": 3.21, "X": -1.48, "Y": -1.35, "H": 0.62}, "other_bonds_changed": {"made": {"O–Zr": 2, "Zr–O(Y)": 1}, "parted": {"O–Zr": 2}}, "gap_at_Γ_eV": {"r²SCAN+rVV10": 4.17, "PBE0-D3(BJ)": 6.15}}, "products": {"distances_Å": {"M–X": 1.78, "M–Y": 1.75, "Y–H": 2.74, "X–H": 0.98}, "Bader_charges": {"M": 3.23, "X": -1.45, "Y": -1.42, "H": 0.65}, "Y's_neighbours_Å": "H 0.97, Si 1.75, Zr 2.20", "other_bonds_changed": {"made": {"O–Zr": 2, "Zr–O(Y)": 1}, "parted": {"O–Zr": 2}}, "gap_at_Γ_eV": {"r²SCAN+rVV10": 4.18, "PBE0-D3(BJ)": 6.14}}, "atoms_about_M_at_the_top_Å": "Si(M) 0.00 0.00 0.00; O -0.75 1.19 0.81; O -1.26 -0.55 -0.93; O 1.04 -0.22 -1.32; O(X) 0.55 -1.32 0.99; H(H) 1.32 -0.43 1.32; O(Y) 1.68 0.69 0.84; H 1.62 1.41 1.49; Zr 3.03 0.09 -0.97; O -1.68 -1.11 2.69; O 1.02 -3.09 -1.26; Zr -0.89 -2.88 1.89; O -0.16 0.72 3.50; O 3.43 -1.08 0.84; Zr 2.33 -2.91 0.38; O 0.93 -3.86 1.72; O 0.42 -1.97 3.83; O 4.16 1.64 -0.44; O 4.35 0.93 2.16", "rates": {"25 °C": {"log10_prefactor_per_s": 15.2, "log10_rate_once_there_per_s": -23.5, "log10_rate_at_1_bar_per_s": -23.5, "its_range_over_the_methods": [-26.5, -20.2], "free_energy_of_reaction_eV": 0.62}, "400 °C": {"log10_prefactor_per_s": 14.2, "log10_rate_once_there_per_s": -2.9, "log10_rate_at_1_bar_per_s": -3.7, "its_range_over_the_methods": [-5.8, -3.7], "free_energy_of_reaction_eV": 1.25}, "900 °C": {"log10_prefactor_per_s": 14.0, "log10_rate_once_there_per_s": 4.2, "log10_rate_at_1_bar_per_s": 0.1, "its_range_over_the_methods": [-1.2, 0.1], "free_energy_of_reaction_eV": 2.06}}}}, {"cell": 2, "atoms_M_and_X": [74, 51], "chosen_for": "being typical", "outcome": "The path has one saddle. The barrier counts from another minimum of the molecule's, which lies 0.84 eV under the path's start. That minimum was found close by in another search, which may not be among these runs. The molecule rests on another atom than M, and the barrier includes its move from there, where it may split more easily. The products' lowest form is 0.34 eV under the path's own end. M and X stay bonded in the products.", "over_the_free_gas_and_the_bare_film_eV": {"before the top": {"r²SCAN+rVV10": -1.19, "r²SCAN": -0.95, "rev-vdW-DF2": -1.04, "PBE0-D3(BJ)": -1.08}, "top": {"r²SCAN+rVV10": 1.06, "r²SCAN": 1.32, "rev-vdW-DF2": 1.16, "PBE0-D3(BJ)": 1.17}, "products": {"r²SCAN+rVV10": 0.33, "r²SCAN": 0.59, "rev-vdW-DF2": 0.42, "PBE0-D3(BJ)": 0.51}}, "barrier_eV": {"r²SCAN+rVV10": 2.25, "r²SCAN": 2.27, "rev-vdW-DF2": 2.21, "PBE0-D3(BJ)": 2.25}, "r²SCAN+rVV10": {"zero-point_energies_to_add_eV": {"before the top": 0.11, "top": 0.01, "products": 0.12}, "top's_imaginary_wavenumber_with_the_rest_of_the_film_held_per_cm": 887, "bare_film": {"M's_neighbours_Å": "O 1.58, O 1.62, O 1.63, O 1.66", "X's_neighbours_Å": "Si 1.58, Zr 1.96", "angles_at_X_from_M_degrees": [140], "distances_Å": {"M–X": 1.58}, "Bader_charges": {"M": 3.24, "X": -1.46}, "gap_at_Γ_eV": {"r²SCAN+rVV10": 4.21, "PBE0-D3(BJ)": 6.17}}, "before the top": {"distances_Å": {"M–X": 1.58, "M–Y": 4.19, "Y–H": 0.99, "X–H": 4.79}, "Bader_charges": {"M": 3.24, "X": -1.46, "Y": -1.34, "H": 0.67}, "Y's_neighbours_Å": "H 0.99, H 0.99, Zr 2.28", "other_bonds_changed": {"made": {"O–Zr": 1, "Zr–O(Y)": 1}, "parted": {"O–Zr": 1}}, "gap_at_Γ_eV": {"r²SCAN+rVV10": 4.18, "PBE0-D3(BJ)": 6.16}}, "top": {"distances_Å": {"M–X": 1.72, "M–Y": 1.76, "Y–H": 1.31, "X–H": 1.14}, "Bader_charges": {"M": 3.24, "X": -1.42, "Y": -1.41, "H": 0.63}, "other_bonds_changed": {"parted": {"O–Zr": 1}}, "gap_at_Γ_eV": {"r²SCAN+rVV10": 4.07, "PBE0-D3(BJ)": 6.06}}, "products": {"distances_Å": {"M–X": 1.86, "M–Y": 1.72, "Y–H": 2.68, "X–H": 0.97}, "Bader_charges": {"M": 3.25, "X": -1.4, "Y": -1.41, "H": 0.64}, "Y's_neighbours_Å": "H 0.97, Si 1.72, Zr 2.21", "other_bonds_changed": {"made": {"O(X)–Zr": 1, "Zr–O(Y)": 1}, "parted": {"O–Zr": 1}}, "gap_at_Γ_eV": {"r²SCAN+rVV10": 4.27, "PBE0-D3(BJ)": 6.25}}, "atoms_about_M_at_the_top_Å": "Si(M) 0.00 0.00 0.00; O -0.76 -1.07 1.02; O 1.46 0.64 0.50; O(X) -0.23 0.61 -1.59; O(Y) 0.54 -1.33 -1.02; O -0.74 1.40 0.81; H(H) 0.40 -0.31 -1.82; H 1.26 -1.89 -0.65; O -2.92 0.39 -0.23; O 1.67 -2.51 0.95; O 3.08 -0.87 -1.04; Zr -1.75 0.45 -2.95; O -1.87 -1.51 -2.62; O -2.15 2.41 -1.83; O 2.13 0.39 -3.36; O -0.24 0.20 -4.35; O 1.20 -1.98 -3.92; Si 1.25 -0.44 -4.41", "rates": {"25 °C": {"log10_prefactor_per_s": 14.2, "log10_rate_once_there_per_s": -23.8, "log10_rate_at_1_bar_per_s": -23.8, "its_range_over_the_methods": [-24.1, -23.1], "free_energy_of_reaction_eV": 0.91}, "400 °C": {"log10_prefactor_per_s": 13.3, "log10_rate_once_there_per_s": -3.5, "log10_rate_at_1_bar_per_s": -3.8, "its_range_over_the_methods": [-5.3, -3.8], "free_energy_of_reaction_eV": 1.56}, "900 °C": {"log10_prefactor_per_s": 13.1, "log10_rate_once_there_per_s": 3.4, "log10_rate_at_1_bar_per_s": 0.1, "its_range_over_the_methods": [-1.0, 0.1], "free_energy_of_reaction_eV": 2.37}}}}, {"cell": 2, "atoms_M_and_X": [83, 61], "chosen_for": "a low top", "outcome": "The path has 2 saddles. The molecule rests on another atom than M, and the barrier includes its move from there, where it may split more easily. M and X stay bonded in the products.", "over_the_free_gas_and_the_bare_film_eV": {"before the top": {"r²SCAN+rVV10": -1.19, "r²SCAN": -0.95, "rev-vdW-DF2": -1.04, "PBE0-D3(BJ)": -1.08}, "top": {"r²SCAN+rVV10": 0.02, "r²SCAN": 0.23, "rev-vdW-DF2": 0.07, "PBE0-D3(BJ)": 0.13}, "products": {"r²SCAN+rVV10": -0.55, "r²SCAN": -0.31, "rev-vdW-DF2": -0.44, "PBE0-D3(BJ)": -0.43}}, "barrier_eV": {"r²SCAN+rVV10": 1.2, "r²SCAN": 1.19, "rev-vdW-DF2": 1.12, "PBE0-D3(BJ)": 1.22}, "r²SCAN+rVV10": {"zero-point_energies_to_add_eV": {"before the top": 0.11, "top": -0.01, "products": 0.1}, "top's_imaginary_wavenumber_with_the_rest_of_the_film_held_per_cm": 602, "each_step's_start,_saddle_and_end_over_the_path's_start,_at_the_search's_settings,_eV": [[0.0, 1.19, 1.04], [1.04, 1.19, 0.63]], "bare_film": {"M's_neighbours_Å": "O 1.60, O 1.61, O 1.64, O 1.68", "X's_neighbours_Å": "Si 1.64, Zr 2.10, Zr 2.35", "angles_at_X_from_M_degrees": [100, 137], "distances_Å": {"M–X": 1.64}, "Bader_charges": {"M": 3.23, "X": -1.49}, "gap_at_Γ_eV": {"r²SCAN+rVV10": 4.21, "PBE0-D3(BJ)": 6.17}}, "before the top": {"distances_Å": {"M–X": 1.63, "M–Y": 3.26, "Y–H": 0.99, "X–H": 3.65}, "Bader_charges": {"M": 3.21, "X": -1.5, "Y": -1.34, "H": 0.67}, "Y's_neighbours_Å": "H 0.99, H 0.99, Zr 2.28", "other_bonds_changed": {"made": {"O–Zr": 1, "Zr–O(Y)": 1}, "parted": {"O–Zr": 1}}, "gap_at_Γ_eV": {"r²SCAN+rVV10": 4.18, "PBE0-D3(BJ)": 6.16}}, "top": {"distances_Å": {"M–X": 1.66, "M–Y": 2.88, "Y–H": 1.4, "X–H": 1.13}, "Bader_charges": {"M": 3.22, "X": -1.49, "Y": -1.3, "H": 0.65}, "other_bonds_changed": {"made": {"O–Zr": 1, "Zr–O(Y)": 1}, "parted": {"O–Zr": 2, "O(X)–Zr": 1}}, "gap_at_Γ_eV": {"r²SCAN+rVV10": 4.09, "PBE0-D3(BJ)": 6.05}}, "products": {"distances_Å": {"M–X": 1.84, "M–Y": 1.75, "Y–H": 2.45, "X–H": 0.97}, "Bader_charges": {"M": 3.24, "X": -1.42, "Y": -1.44, "H": 0.65}, "Y's_neighbours_Å": "H 0.98, Si 1.75, Zr 2.31", "other_bonds_changed": {"made": {"O–Zr": 1, "Zr–O(Y)": 1}, "parted": {"O–Zr": 2}}, "gap_at_Γ_eV": {"r²SCAN+rVV10": 4.3, "PBE0-D3(BJ)": 6.23}}, "atoms_about_M_at_the_top_Å": "Si(M) 0.00 0.00 0.00; O -1.47 0.44 0.49; O 1.00 1.27 0.25; O 0.97 -1.08 0.75; O(X) -0.27 -0.53 -1.55; H(H) -0.26 0.48 -2.05; O(Y) 0.01 1.85 -2.21; Zr 0.69 3.18 -0.70; Zr -1.70 -2.32 -2.02; H 0.59 1.84 -3.00; O -2.81 -0.92 -2.66; O 2.47 3.17 -1.47", "rates": {"25 °C": {"log10_prefactor_per_s": 14.6, "log10_rate_once_there_per_s": -5.7, "log10_rate_at_1_bar_per_s": -5.7, "its_range_over_the_methods": [-5.9, -4.3], "free_energy_of_reaction_eV": 0.0}, "400 °C": {"log10_prefactor_per_s": 13.6, "log10_rate_once_there_per_s": 4.6, "log10_rate_at_1_bar_per_s": 4.4, "its_range_over_the_methods": [3.2, 4.4], "free_energy_of_reaction_eV": 0.61}, "900 °C": {"log10_prefactor_per_s": 13.3, "log10_rate_once_there_per_s": 8.2, "log10_rate_at_1_bar_per_s": 5.0, "its_range_over_the_methods": [4.0, 5.0], "free_energy_of_reaction_eV": 1.38}}}}, {"cell": 2, "atoms_M_and_X": [87, 15], "chosen_for": "being typical", "outcome": "The path has 3 saddles. On the way H rests on another atom than X. The barrier counts from another minimum of the molecule's, which lies 0.33 eV under the path's start. The molecule rests on another atom than M, and the barrier includes its move from there, where it may split more easily.", "over_the_free_gas_and_the_bare_film_eV": {"before the top": {"r²SCAN+rVV10": -1.01, "r²SCAN": -0.77, "rev-vdW-DF2": -0.76, "PBE0-D3(BJ)": -0.93}, "top": {"r²SCAN+rVV10": 1.07, "r²SCAN": 1.32, "rev-vdW-DF2": 1.26, "PBE0-D3(BJ)": 1.15}, "products": {"r²SCAN+rVV10": 0.1, "r²SCAN": 0.38, "rev-vdW-DF2": 0.23, "PBE0-D3(BJ)": 0.19}}, "barrier_eV": {"r²SCAN+rVV10": 2.08, "r²SCAN": 2.09, "rev-vdW-DF2": 2.02, "PBE0-D3(BJ)": 2.08}, "r²SCAN+rVV10": {"zero-point_energies_to_add_eV": {"before the top": 0.11, "top": 0.03, "products": 0.11}, "top's_imaginary_wavenumber_with_the_rest_of_the_film_held_per_cm": 348, "each_step's_start,_saddle_and_end_over_the_path's_start,_at_the_search's_settings,_eV": [[0.0, 1.77, 0.48], [1.0, 1.6, 1.42], [1.42, 1.54, 0.79]], "bare_film": {"M's_neighbours_Å": "O 1.57, O 1.64, O 1.64, O 1.67", "X's_neighbours_Å": "Si 1.64, Zr 2.12, Zr 2.26", "angles_at_X_from_M_degrees": [113, 132], "distances_Å": {"M–X": 1.64}, "Bader_charges": {"M": 3.22, "X": -1.52}, "gap_at_Γ_eV": {"r²SCAN+rVV10": 4.21, "PBE0-D3(BJ)": 6.17}}, "before the top": {"distances_Å": {"M–X": 1.65, "M–Y": 3.48, "Y–H": 0.99, "X–H": 4.46}, "Bader_charges": {"M": 3.22, "X": -1.51, "Y": -1.35, "H": 0.68}, "Y's_neighbours_Å": "H 0.99, H 0.99, Zr 2.21", "other_bonds_changed": {"made": {"O–Zr": 1, "Zr–O(Y)": 1}, "parted": {"O–Zr": 1}}, "gap_at_Γ_eV": {"r²SCAN+rVV10": 4.3, "PBE0-D3(BJ)": 6.24}}, "top": {"distances_Å": {"M–X": 1.71, "M–Y": 2.76, "Y–H": 1.56, "X–H": 1.09}, "Bader_charges": {"M": 3.22, "X": -1.48, "Y": -1.31, "H": 0.64}, "other_bonds_changed": {"made": {"O–Zr": 1, "Zr–O(Y)": 1}, "parted": {"O–Zr": 1}}, "gap_at_Γ_eV": {"r²SCAN+rVV10": 4.35, "PBE0-D3(BJ)": 6.31}}, "products": {"distances_Å": {"M–X": 2.58, "M–Y": 1.88, "Y–H": 3.86, "X–H": 0.97}, "Bader_charges": {"M": 3.22, "X": -1.32, "Y": -1.43, "H": 0.62}, "Y's_neighbours_Å": "H 0.99, Si 1.88, Zr 2.21", "other_bonds_changed": {"made": {"O–Zr": 1, "O–Si(M)": 1, "Zr–O(Y)": 1}, "parted": {"O–Zr": 1}}, "gap_at_Γ_eV": {"r²SCAN+rVV10": 4.12, "PBE0-D3(BJ)": 6.08}}, "atoms_about_M_at_the_top_Å": "Si(M) 0.00 0.00 0.00; O -1.15 -1.06 0.13; O 1.21 0.17 1.06; O -0.58 1.52 -0.16; O(X) 0.76 -0.64 -1.39; H(H) 0.95 -1.56 -0.84; O(Y) 1.30 -2.39 0.43; Si -2.08 2.10 -0.35; O 2.31 1.75 -0.75; Zr 1.38 -1.61 2.42; Zr 2.84 -0.33 -1.90; H 2.19 -2.68 0.17; O -0.20 -3.06 -2.09; O 2.69 -2.35 -1.85; Zr -0.10 -1.64 -3.68; O -0.01 -3.09 2.74; O 3.62 -1.73 1.83; Zr 1.69 -3.92 -2.30", "rates": {"25 °C": {"log10_prefactor_per_s": 14.1, "log10_rate_once_there_per_s": -21.2, "log10_rate_at_1_bar_per_s": -21.2, "its_range_over_the_methods": [-21.2, -20.0], "free_energy_of_reaction_eV": 0.67}, "400 °C": {"log10_prefactor_per_s": 13.4, "log10_rate_once_there_per_s": -2.2, "log10_rate_at_1_bar_per_s": -3.5, "its_range_over_the_methods": [-5.3, -3.5], "free_energy_of_reaction_eV": 1.31}, "900 °C": {"log10_prefactor_per_s": 13.2, "log10_rate_once_there_per_s": 4.2, "log10_rate_at_1_bar_per_s": 0.1, "its_range_over_the_methods": [-0.9, 0.1], "free_energy_of_reaction_eV": 2.11}}}, "doubts": ["Some of these results are doubtful; see the notes after them."], "notes_on_the_results": {"doubts": ["The path's stretches weren't all joined by saddles' own descents, so it may have a further hump."]}}], "run_times": ["r²SCAN+rVV10 relaxation of the film alone, in VASP, 3 runs (108 atoms): 262 to 755 s each on 16 vCPUs (AMD EPYC, Intel Xeon).", "a search for the reaction's paths with the learned potential PET-MAD and D3(BJ), 3 runs (111 atoms): 8,980 to 9,960 s each on 8 vCPUs (AMD EPYC).", "r²SCAN+rVV10 search for the saddle and its two sides, in VASP, with the learned potential PET-MAD choosing the steps, 6 runs (111 atoms): 1,955 to 8,002 s each on 16 vCPUs (AMD EPYC).", "r²SCAN+rVV10 relaxation of the products, in VASP, with the learned potential PET-MAD choosing the steps, 6 runs (111 atoms): 181 to 480 s each on 16 vCPUs (AMD EPYC, Intel Xeon).", "single points in r²SCAN+rVV10, then rev-vdW-DF2, then r²SCAN, then PBE0-D3(BJ), in VASP, 20 runs (3 to 111 atoms): 158 to 4,072 s each on 16 vCPUs (AMD EPYC, Intel Xeon).", "r²SCAN+rVV10 vibrations of the reacting atoms, by finite differences, in VASP, 24 runs (108 to 111 atoms): 633 to 3,215 s each on 16 vCPUs (AMD EPYC, Intel Xeon).", "r²SCAN+rVV10 single points with no spin, opposed spins and as a triplet, in VASP, 12 runs (111 atoms): 814 to 2,070 s each on 16 vCPUs (AMD EPYC, Intel Xeon).", "r²SCAN+rVV10 relaxation of the film once the gas is taken out, in VASP, with the learned potential PET-MAD choosing the steps, 6 runs (108 atoms): 325 to 866 s each on 16 vCPUs (AMD EPYC, Intel Xeon).", "r²SCAN+rVV10 relaxation and vibrations of the free gas, in VASP (3 atoms): 507 s on 16 vCPUs (Intel Xeon)."]}